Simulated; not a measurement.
{"material": "amorphous Si₇₄C₂₀N₆ at 2.515 g/cm³", "family": "covalent amorphous films", "design": {"base": "Si", "second": "N", "second_percent": 6, "third": "C", "third_percent": 20, "fourth": null, "fourth_percent": 0, "packing": 102}, "nominal_atomic_percent": {"C": 20.0, "N": 6.0, "Si": 74.0}, "method": "One cell of this glass, which learned potentials quenched from the melt and DFT then relaxed. One cell's values scatter about the glass's. Springs hindered gas molecules from forming while it was hot, and where there is Si they also hinder any O from bonding to C or H. The density is an input. So fast a quench leaves far more dangling bonds than a real film has, and the composition may really crystallise or unmix. VASP then calculated the cells in r²SCAN+rVV10 at one k-point, without spin. A cell counts as relaxed if no force is over 0.15 eV/Å. A learned potential proposes how the ions follow a strain or a field, and directions in which it slides are pinned. That can leave one cell's modulus a fifth too high. The moduli are Voigt's averages, an upper bound. Neighbours are counted within 0.4 Å of the sum of their covalent radii but not across four-membered rings, and their means are over the atoms other than hydrogen. The mean bond length averages each kind of bond's median, and leaves out bonds to hydrogen. The formation energy is from the elements' crystals and molecules, whose runs had their own cutoff and k-meshes, with no correction. The electrons' responses are plain r²SCAN's. The spectrum is of independent electrons on a finer mesh, with the empty bands raised by HSE06's shift. The index is at 633 nm, from ε∞ in a finite field, with that spectrum's dispersion. A defect's absorption can pull a cell's index below √ε∞.", "check_against_measurements": {"summary": "Against measurements on deposited films, at their measured densities, this method's mean error, and its root-mean-square error in a change, were: Young's modulus 15% high and 31% (9 cases, and 4 with no value); index 31% high and 76% (10 cases, and 7 with no value); dielectric constant κ 4% low and 23% (13 cases, and 1 with no value). Over amorphous materials of all sorts, they were 1% high and 2% for 50 bond lengths, and 1% high and 13% for 53 coordination numbers. The index did no better than predicting no change. No formation energy or thermal conductivity was compared.", "properties": {"Young's modulus": {"bar": "missed, with an error in a change of 31%, against a bar of 22% and 143% for predicting no change", "least_change_taken_as_resolved": "37%"}, "dielectric constant κ": {"bar": "missed, with an error in a change of 23%, against a bar of 15% and 40% for predicting no change", "least_change_taken_as_resolved": "27%"}, "mean bond length": {"bar": "missed, with an error in a change of 2.7% among films, against a bar of 2% and 22% for predicting no change", "least_change_taken_as_resolved": "4%"}, "mean coordination number": {"bar": "missed, with an error in a change of 13% (15% among films), against a bar of 10% and 69% for predicting no change", "least_change_taken_as_resolved": "17%"}}, "failed": {"refractive index": "an error in a change of 76%, against a bar of 3.5% and 18% for predicting no change"}}, "atoms_in_the_cell": {"C": 20, "N": 6, "Si": 74}, "density_g_per_cm3": 2.515, "youngs_modulus_gpa": 156.239, "mean_coordination": 3.88, "mean_bond_length_angstrom": 2.136, "formation_energy_ev_per_atom": 0.14, "pressure_gpa": -2.615, "bulk_modulus_gpa": 91.709, "shear_modulus_gpa": 64.24, "failures": [], "structure_from_the_learned_potential": {"cubic_cell_side_angstrom": 11.663, "positions_angstrom": {"C": [[6.872, 1.57, 3.346], [8.72, 3.564, 5.02], [1.624, 3.495, 10.484], [11.48, 10.113, 1.266], [5.181, 10.705, 3.773], [3.708, 8.134, 0.211], [0.503, 0.905, 0.29], [8.315, 2.815, 7.946], [10.786, 1.76, 9.498], [9.527, 0.916, 1.744], [10.6, 3.609, 0.229], [8.189, 1.891, 10.999], [6.719, 11.279, 1.11], [8.146, 10.6, 3.876], [6.424, 0.522, 6.367], [6.126, 4.702, 6.361], [9.31, 0.627, 5.989], [6.579, 5.096, 3.42], [8.272, 11.523, 8.657], [8.53, 8.469, 1.365]], "N": [[6.896, 9.656, 10.473], [9.832, 10.926, 10.857], [8.558, 3.627, 2.11], [11.012, 11.237, 3.984], [5.647, 2.402, 0.692], [5.698, 0.603, 10.121]], "Si": [[1.216, 10.786, 0.004], [7.581, 3.345, 3.503], [1.595, 6.954, 3.558], [7.869, 8.765, 3.181], [7.914, 6.42, 4.018], [1.124, 1.242, 2.04], [7.011, 9.481, 0.522], [3.377, 10.156, 8.843], [0.525, 5.42, 5.096], [11.573, 2.153, 6.573], [4.25, 0.722, 9.126], [1.196, 4.856, 9.198], [1.976, 3.453, 2.223], [7.825, 8.418, 9.621], [7.865, 4.03, 6.601], [5.537, 8.851, 3.507], [9.309, 0.645, 9.955], [10.202, 3.069, 8.242], [3.156, 9.777, 1.112], [10.577, 11.55, 0.622], [6.546, 6.531, 6.818], [6.615, 0.047, 4.547], [5.251, 1.825, 2.293], [6.147, 10.474, 7.168], [10.477, 8.568, 0.928], [4.051, 9.661, 6.661], [2.425, 2.307, 9.217], [4.004, 8.116, 9.94], [7.933, 3.356, 9.779], [5.12, 4.01, 0.191], [6.536, 1.146, 11.526], [1.81, 7.141, 9.231], [4.887, 1.494, 6.939], [11.528, 4.566, 1.632], [9.673, 10.794, 4.999], [2.742, 4.324, 0.162], [11.53, 8.628, 8.643], [2.346, 6.795, 0.029], [0.548, 0.983, 8.501], [0.462, 6.822, 1.421], [10.741, 1.158, 3.184], [5.077, 3.777, 7.618], [5.275, 7.916, 1.296], [9.988, 9.158, 10.392], [4.988, 7.851, 5.575], [8.346, 9.782, 7.767], [7.946, 0.224, 2.418], [2.743, 3.961, 7.497], [9.55, 4.877, 10.799], [6.043, 6.854, 9.174], [9.069, 6.407, 6.952], [4.959, 11.219, 1.965], [8.054, 1.019, 7.235], [1.114, 10.481, 9.26], [9.178, 2.546, 0.876], [0.546, 10.651, 2.894], [1.649, 3.248, 5.591], [5.207, 4.765, 4.67], [5.904, 4.523, 9.716], [9.837, 2.079, 5.066], [10.087, 8.754, 6.594], [3.872, 3.071, 3.648], [0.102, 2.454, 10.964], [6.208, 5.691, 1.59], [6.62, 10.982, 9.39], [10.562, 5.346, 8.731], [3.204, 1.462, 5.213], [8.37, 6.519, 0.846], [1.998, 6.154, 6.859], [9.733, 5.201, 4.994], [9.422, 5.143, 2.421], [2.262, 9.267, 3.348], [3.526, 10.778, 4.676], [3.43, 6.291, 4.96]]}}, "structure_relaxed_by_dft": {"cubic_cell_side_angstrom": 11.663, "positions_angstrom": {"C": [[6.847, 1.57, 3.347], [8.74, 3.525, 5.005], [1.633, 3.493, 10.498], [11.49, 10.121, 1.255], [5.172, 10.704, 3.775], [3.718, 8.15, 0.23], [0.486, 0.918, 0.298], [8.332, 2.824, 7.94], [10.791, 1.755, 9.496], [9.505, 0.912, 1.753], [10.598, 3.614, 0.233], [8.194, 1.885, 10.989], [6.708, 11.287, 1.115], [8.118, 10.561, 3.873], [6.376, 0.536, 6.384], [6.136, 4.664, 6.343], [9.215, 0.59, 5.936], [6.602, 5.107, 3.431], [8.268, 11.527, 8.648], [8.527, 8.451, 1.376]], "N": [[6.872, 9.646, 10.499], [9.821, 10.914, 10.854], [8.54, 3.617, 2.094], [10.991, 11.235, 3.972], [5.649, 2.42, 0.685], [5.692, 0.596, 10.127]], "Si": [[1.215, 10.809, 11.66], [7.591, 3.315, 3.504], [1.593, 6.937, 3.489], [7.852, 8.74, 3.192], [7.861, 6.461, 4.139], [1.096, 1.257, 2.06], [7.003, 9.495, 0.546], [3.389, 10.158, 8.844], [0.578, 5.361, 4.974], [11.62, 2.211, 6.56], [4.226, 0.717, 9.16], [1.302, 4.893, 9.211], [1.951, 3.478, 2.234], [7.834, 8.438, 9.634], [7.909, 4.043, 6.592], [5.512, 8.845, 3.516], [9.311, 0.64, 9.944], [10.227, 3.053, 8.224], [3.134, 9.798, 1.118], [10.56, 11.553, 0.624], [6.544, 6.513, 6.734], [6.606, 0.059, 4.561], [5.252, 1.823, 2.287], [6.138, 10.483, 7.181], [10.471, 8.575, 0.944], [4.061, 9.65, 6.665], [2.423, 2.297, 9.217], [4.012, 8.14, 9.941], [7.942, 3.362, 9.774], [5.126, 4.031, 0.196], [6.542, 1.161, 11.522], [1.828, 7.163, 9.346], [4.844, 1.498, 6.973], [11.528, 4.578, 1.619], [9.645, 10.788, 4.981], [2.752, 4.351, 0.173], [11.539, 8.611, 8.703], [2.307, 6.83, 0.035], [0.558, 0.977, 8.487], [0.434, 6.848, 1.41], [10.705, 1.17, 3.192], [5.096, 3.782, 7.647], [5.268, 7.927, 1.334], [9.993, 9.147, 10.409], [4.927, 7.819, 5.557], [8.32, 9.77, 7.765], [7.926, 0.218, 2.422], [2.802, 4.025, 7.574], [9.572, 4.882, 10.784], [6.089, 6.869, 9.127], [9.119, 6.351, 6.9], [4.949, 11.228, 1.967], [8.036, 1.015, 7.214], [1.131, 10.479, 9.251], [9.165, 2.534, 0.872], [0.532, 10.657, 2.897], [1.697, 3.315, 5.678], [5.206, 4.728, 4.646], [5.937, 4.54, 9.717], [9.878, 2.052, 5.116], [10.101, 8.761, 6.608], [3.875, 3.048, 3.638], [0.097, 2.461, 10.964], [6.221, 5.707, 1.607], [6.627, 10.97, 9.404], [10.645, 5.317, 8.709], [3.2, 1.47, 5.232], [8.372, 6.518, 0.874], [1.975, 6.166, 6.739], [9.78, 5.132, 4.9], [9.42, 5.125, 2.426], [2.241, 9.276, 3.362], [3.514, 10.775, 4.685], [3.431, 6.235, 4.85]]}}, "run_times": ["melt and quenches on learned NEPs in LAMMPS, and an anneal on PET-MAD-S 1.6, 6 runs (100 atoms): 3,642 to 4,014 s each on 4 vCPUs (AMD EPYC).", "r²SCAN+rVV10 relaxation in VASP, 6 runs (100 atoms): 511 to 1,081 s each on 16 vCPUs (AMD EPYC, Intel Xeon).", "r²SCAN response to a field in VASP, 4 runs (100 atoms): 1,724 to 2,975 s each on 16 vCPUs (AMD EPYC, Intel Xeon).", "r²SCAN+rVV10 force constants in VASP, 4 runs (100 atoms): 530 to 948 s each on 16 vCPUs (AMD EPYC, Intel Xeon).", "r²SCAN+rVV10 elastic constants in VASP, 6 runs (100 atoms): 860 to 1,509 s each on 16 vCPUs (AMD EPYC, Intel Xeon).", "HSE06 levels in VASP, 4 runs (100 atoms): 99 to 117 s each on 16 vCPUs (AMD EPYC, Intel Xeon).", "r²SCAN optical spectrum in VASP, 4 runs (100 atoms): 409 to 685 s each on 16 vCPUs (AMD EPYC, Intel Xeon)."]}